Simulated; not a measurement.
{"formula": "C12H11NO3", "space_group": "P-1", "property": "relaxed structure and formation energy", "method": {"name": "r²SCAN+rVV10", "program": "dft", "known_error": "On molecular and organic crystals with hydrogen in our tests, none with a Hubbard U, it put 14 formation energies 0.1 eV per atom below their measured enthalpies, and made volumes 5% too small, on average. Its competing phases and elements may have used any of our builds. Put on one zero, their energies agreed within 0.13 meV per atom in nine of ten, but about one magnetic run in fifty ended in another state."}, "notes": ["The hull is built from a list of measured and predicted phases of these elements, in the same method. Most of those were relaxed by a learned potential and then loosely by DFT, which in a few left the potential's cell as it was.", "The formation energy leaves out zero-point energy, which matters with so much hydrogen.", "The cohesive energy is relative to free atoms, and not to free molecules.", "An organic compound can lie far above the hull and still keep, since its bonds change only over high barriers.", "The groups are judged by their atoms' distances, and leave out bonds to metals.", "A label such as C1 counts that element's sites, in the structure's order.", "The formation energy is relative to graphite, H₂ molecules, O₂ molecules and N₂ molecules.", "Our list of phases has no other structure of this formula, so none was compared.", "In a crystal of molecules, the gap in r²SCAN+rVV10 was typically 35 to 45% narrower than by G₀W₀ in our tests."], "structure": {"cell": {"a": 6.503, "b": 6.978, "c": 11.154, "alpha": 102.86, "beta": 98.59, "gamma": 101.73}, "sites": [["C", "2i", 0.0312, 0.0602, 0.3624], ["C", "2i", 0.0524, 0.4887, 0.2869], ["C", "2i", 0.0588, 0.0606, 0.7581], ["C", "2i", 0.071, 0.7136, 0.9351], ["C", "2i", 0.0725, 0.8959, 0.1555], ["C", "2i", 0.0951, 0.4124, 0.1709], ["C", "2i", 0.2199, 0.6058, 0.3982], ["C", "2i", 0.2518, 0.1383, 0.4007], ["C", "2i", 0.2586, 0.3029, 0.001], ["C", "2i", 0.2955, 0.9744, 0.1937], ["C", "2i", 0.2999, 0.4303, 0.1352], ["C", "2i", 0.3821, 0.0941, 0.3153], ["H", "2i", 0.0732, 0.9079, 0.5726], ["H", "2i", 0.1709, 0.5786, 0.4834], ["H", "2i", 0.2306, 0.1225, 0.784], ["H", "2i", 0.2425, 0.7676, 0.4033], ["H", "2i", 0.2464, 0.6095, 0.7766], ["H", "2i", 0.32, 0.3946, 0.9402], ["H", "2i", 0.3195, 0.2312, 0.4957], ["H", "2i", 0.3399, 0.1796, 0.9968], ["H", "2i", 0.3717, 0.5675, 0.389], ["H", "2i", 0.3986, 0.9416, 0.1285], ["H", "2i", 0.4453, 0.8462, 0.6571], ["O", "2i", 0.1454, 0.5395, 0.695], ["O", "2i", 0.2656, 0.7579, 0.9349], ["O", "2i", 0.4782, 0.5278, 0.1956], ["N", "2i", 0.0252, 0.2253, 0.9656]], "relaxed_in": "r²SCAN+rVV10", "before_relaxation": {"source": "a measured one from the Crystallography Open Database", "space_group": "P-1", "cell": {"a": 6.598, "b": 7.184, "c": 11.282, "alpha": 103.08, "beta": 98.38, "gamma": 102.48}, "sites": [["C", "2i", 0.0332, 0.0563, 0.3577], ["C", "2i", 0.0515, 0.4881, 0.2842], ["C", "2i", 0.056, 0.063, 0.7613], ["C", "2i", 0.07, 0.7136, 0.9351], ["C", "2i", 0.0727, 0.8948, 0.1533], ["C", "2i", 0.0938, 0.4115, 0.1707], ["C", "2i", 0.2159, 0.6079, 0.3948], ["C", "2i", 0.2509, 0.1351, 0.3954], ["C", "2i", 0.2571, 0.3054, 0.0027], ["C", "2i", 0.2925, 0.9731, 0.1906], ["C", "2i", 0.2976, 0.43, 0.1355], ["C", "2i", 0.3785, 0.0917, 0.3109], ["H", "2i", 0.056, 0.9153, 0.5854], ["H", "2i", 0.1762, 0.5745, 0.4694], ["H", "2i", 0.2053, 0.1164, 0.7852], ["H", "2i", 0.2278, 0.7487, 0.4028], ["H", "2i", 0.24, 0.623, 0.775], ["H", "2i", 0.309, 0.387, 0.948], ["H", "2i", 0.3112, 0.217, 0.4772], ["H", "2i", 0.3284, 0.1967, 0.9973], ["H", "2i", 0.3524, 0.5796, 0.3857], ["H", "2i", 0.3824, 0.9454, 0.134], ["H", "2i", 0.4722, 0.8558, 0.6642], ["O", "2i", 0.145, 0.5406, 0.6967], ["O", "2i", 0.2625, 0.7577, 0.9356], ["O", "2i", 0.4735, 0.5252, 0.1952], ["N", "2i", 0.025, 0.2265, 0.9674]]}}, "values": {"formation_energy_eV_per_atom": -0.248, "energy_above_hull_meV_per_atom": 188, "cohesive_energy_eV_per_atom": 5.12, "band_gap_eV": 2.9, "gap_is_direct": true, "least_direct_gap_eV": 2.9, "density_g_per_cm3": 1.53, "volume_Å3_per_atom": 8.76, "magnetic_order": "none", "covalent_groups_of_non_metals_per_formula_unit": {"C12H11NO3": 1}, "dimensions_of_bonding": 0, "is_polar": false, "nearest_neighbours_Å": {"H–O": 1.0, "C–H": 1.08, "C–O": 1.23, "C–C": 1.38, "C–N": 1.38}, "neighbours": {"C1, C3, C8, C10 and C12": "1 H at 1.08 Å and 2 C at 1.39 to 1.40 Å (C–C–C 119 to 121°)", "C2 and C11": "1 O at 1.23 to 1.31 Å and 2 C at 1.38 to 1.51 Å", "C4": "1 O at 1.24 Å, 1 N at 1.38 Å and 1 C at 1.45 Å", "C5": "1 N at 1.40 Å and 2 C at 1.40 Å", "C6": "3 C (1 at 1.38, 1 at 1.44 and 1 at 1.45 Å)", "C7": "3 H (2 at 1.09 and 1 at 1.10 Å) and 1 C at 1.48 Å", "C9": "2 H at 1.09 Å (108° apart), 1 N at 1.46 Å and 1 C at 1.51 Å (N–C–C 105°)", "H1, H2, H3, H4, H6, H7, H8, H9, H10 and H11": "1 C at 1.08 to 1.10 Å", "H5": "1 O at 1.00 Å, facing 1 O at 1.81 Å (O–H···O 144°)", "O1": "1 H at 1.00 Å and 1 C at 1.31 Å", "O2 and O3": "1 C at 1.23 to 1.24 Å", "N": "3 C (1 at 1.38, 1 at 1.40 and 1 at 1.46 Å)"}, "lowest_mixture_of_other_formulas": [{"formula": "C", "share_of_atoms": 0.426}, {"formula": "NH3·H2O", "space_group": "Pbca", "share_of_atoms": 0.259, "formation_energy_eV_per_atom": -0.675}, {"formula": "H2O", "space_group": "R-3", "share_of_atoms": 0.222, "formation_energy_eV_per_atom": -1.067, "structure_is_from": "the Materials Project"}, {"formula": "CH4", "space_group": "I-43m", "share_of_atoms": 0.093, "formation_energy_eV_per_atom": -0.258, "structure_is_from": "the Materials Project"}], "energy_above_that_mixture_meV_per_atom": 188}, "measured": ["Measured at 150 K: a = 6.598 Å, b = 7.184 Å, c = 11.282 Å, α = 103.08°, β = 98.38° and γ = 102.48° (Ellis and Spek, Acta Crystallographica C, 2001; COD 2011892). The relaxed volume is 5.0% smaller. In the measured cell, the relaxed fractional coordinates put every atom but H within 0.06 Å of its measured place, and every H within 0.21 Å. A measured place of H is often rough, above all where it was found with X-rays, which hardly see H and put it too near the atom that it is bonded to."], "notes_on_the_results": {"notes": ["DFT reaches this structure both by itself and after a learned potential has taken the relaxation's first steps. No distortion of lower symmetry was looked for, except any that an order of spins or orbitals brings, so the crystal may be unstable against one.", "The strongest bonds, judged by their lengths, form separate C₁₂H₁₁O₃N groups, and the shortest contact between those is H–O at 2.21 Å. Between atoms other than H it is O–O at 2.74 Å.", "No moments survive from a start with parallel spins.", "The band gap is direct, at Γ. The valence bands are as high at a point near k = (0.17, 0.02, −0.01), to within 0.01 eV. Here k is in the reciprocal axes of the conventional cell."]}, "run_times": {"relaxation_and_ground_state": ["The learned potential PET-MAD, first guess at the structure, which DFT may not use (54 atoms): 22 s on 4 vCPUs (Intel Xeon).", "r²SCAN+rVV10 single point, 2 runs (54 atoms, spin-polarised): 16 s (18 k-points) and 18 s (24 k-points) on 16 vCPUs (Intel Xeon).", "r²SCAN+rVV10 relaxation, 5 runs (54 atoms): from 5 s (24 k-points, 2 steps) to 29 s (18 k-points, 11 steps) on 16 vCPUs, summing to 99 s.", "r²SCAN+rVV10 single point with band energies, 2 runs (54 atoms, 24 k-points): 17 s (bands at 113 k-points) and 31 s (bands at 37 k-points) on 16 vCPUs.", "Together these used 50 vCPU-minutes."]}}